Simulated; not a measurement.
{"formula": "Ba4TeSeI2", "space_group": "P2/m", "property": "electric field gradients and quadrupole couplings", "method": {"name": "r²SCAN+rVV10", "program": "dft", "known_error": "In our tests on 74 crystals, 83 quadrupole couplings of various elements lay typically 10% from the measured ones, and within 25% four times in five, though small ones can be far off."}, "notes": ["The gradients are for atoms at rest. Vzz is the tensor's principal value of largest size. A coupling is the size of eQVzz/h, for the isotope's tabulated quadrupole moment Q (Stone, IAEA, INDC(NDS)-0833, 2021). A site's number counts its element's sites in the structure's order.", "Spin–orbit coupling is left out, which can move the gradients at and beside Te and I. In our tests it moved some heavy elements' by next to nothing, and Bi's in Bi₂Se₃ by over half."], "caution": "Some of these results are doubtful; see the notes after them.", "structure": {"cell": {"a": 8.386, "b": 4.833, "c": 8.462, "beta": 109.23}, "sites": [["Ba", "2m", 0.2704, 0, 0.7788], ["Ba", "2n", 0.2543, 0.5, 0.2289], ["Te", "1a", 0, 0, 0], ["Se", "1e", 0.5, 0.5, 0], ["I", "1f", 0, 0.5, 0.5], ["I", "1g", 0.5, 0, 0.5]], "relaxed_in": "r²SCAN+rVV10", "starting_structure": "a calculated one from the Alexandria database"}, "values": {"sites": {"Ba1": {"Vzz_1e21_V_per_m2": 1.46, "asymmetry": 0.73, "isotope": "137Ba", "quadrupole_coupling_size_MHz": 8.36, "highest_NQR_line_MHz": 4.54}, "Ba2": {"Vzz_1e21_V_per_m2": 1.41, "asymmetry": 0.47, "isotope": "137Ba", "quadrupole_coupling_size_MHz": 8.07, "highest_NQR_line_MHz": 4.18}, "Te": {"Vzz_1e21_V_per_m2": -1.95, "asymmetry": 0.97}, "Se": {"Vzz_1e21_V_per_m2": 1.26, "asymmetry": 0.94}, "I1": {"Vzz_1e21_V_per_m2": 1.92, "asymmetry": 0.77, "Vzz_axis": "at 51° to its shortest bond (to Ba)", "isotope": "127I", "quadrupole_coupling_size_MHz": 32.0, "highest_NQR_line_MHz": 8.78}, "I2": {"Vzz_1e21_V_per_m2": -1.56, "asymmetry": 0.03, "Vzz_axis": "at 45° to its shortest bond (to Ba)", "isotope": "127I", "quadrupole_coupling_size_MHz": 26.0, "highest_NQR_line_MHz": 7.8}}}, "ground_state": {"method": "r²SCAN+rVV10", "program": "dft", "energy_above_hull_meV_per_atom": 6, "magnetic_order": "none"}, "notes_on_the_results": {"notes": ["By Löwdin's projections, I1's p orbital along the axis of Vzz holds 1.76 electrons, and the two across it 1.76 each on average; I2's p orbital along the axis of Vzz holds 1.74 electrons, and the two across it 1.74 each on average. These counts move charge from anions to cations, so they compare only between sites with like neighbours, and to about 0.03 electron. In our tests an imbalance of under 0.2 electron followed the gradient poorly.", "At Ba1, Ba2, Te and Se, a coarser mesh of k-points may change the gradient by up to a quarter, or by 0.04 × 10²¹ V/m² where it is small.", "Where the asymmetry is near 1, Vzz's sign and axis say little."]}, "run_times": {"this_property": ["r²SCAN+rVV10 single point with electric field gradients, 2 runs (8 atoms): 24 s (1,260 k-points) and 29 s (616 k-points) on 16 vCPUs.", "r²SCAN+rVV10 single point (8 atoms, 250 k-points): 43 s on 16 vCPUs (Intel Xeon).", "Together these used 26 vCPU-minutes."]}}